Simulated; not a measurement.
{"material": "Zr₂Rh on InGaAs₂(110)", "family": "metallic compounds on III–V and II–VI semiconductors", "design": {"semiconductor": "InGaAs2", "face": "(110)", "contact": "Zr2Rh"}, "name": "Zr₂Rh on InGaAs₂(110)", "semiconductor": "InGaAs2", "semiconductor_face": "(110)", "contact": "Zr2Rh", "contact_structure": "relaxed from COD 1524522", "contact_space_group": "I4/mcm", "spin": "none, so any magnetic order is left out", "terminating_element": null, "segregated_element": null, "method": "Periodic cells of alternating semiconductor and contact, each with two interfaces and its own orientation of the contact, which takes the strain. The learned potential PET-MAD chose each cell's endings and arrangement. Our DFT code then relaxed all but the semiconductor's middle in r²SCAN (PAW, 480 eV). A barrier joins r²SCAN's Fermi level to the bulk's HSE06 band edges through the electrostatic potential in that middle, with spin–orbit coupling in the valence edge. It and the interface energy are means of the cell's two interfaces. The interface energy is against the bulk semiconductor and the strained contact, whose strain energy is the learned potential's, at the chemical potentials given, which are in the middle of any range that is left free, and against the pure element for any added atoms. That with no reservoir has each cell at the potentials that favour it least, of those that the two crystals allow with the difference between the two mixed elements held as given. A relaxation has settled once its forces are under 0.12 eV/Å and the next step promises under 0.03 eV, or once they are under 0.35 eV/Å and two steps have gained under 0.03 eV.", "check_against_measurements": {"summary": "This method failed its comparison with measurements on such contacts. Against 47 published barriers of cleanly laid contacts on III–V crystals, nearly all pure metals and two on an antimony-covered face, it was 0.30 eV off (root mean square), and 0.19 eV too low on average. The difference between two contacts on one crystal was 0.22 eV off, which is worse than the 0.17 eV of predicting none, though the difference between two semiconductors under one metal did beat that. These compounds, the ordered alloys and interface energies are unchecked. So these values are this method's, and aren't known to be a real contact's.", "properties": {}}, "notes": ["arsenic's chemical potential is against its layers as r²SCAN relaxed them, which lie much further apart than in grey arsenic", "every interface is clean and at 0 K; the search lets the outer 3 to 4 Å of each crystal mix, which for a reactive metal can take up most or all of the contact, as that may be only 11 Å thick", "the search is short and can miss the lowest arrangement, and the barriers have no image lowering or band bending", "the k-mesh is shifted to leave out the zone's centre, so states at a band's very edge aren't sampled; a negative barrier means that the Fermi level lies in the band, and its size is rough", "VASP supplied the band edges' small steps from the k-mesh to the true extrema, and the spin–orbit shift", "the two mixed elements' chemical potentials differ as the energies of formation of InAs and GaAs do, or as nearly as the contact allows", "InGaAs₂ is an ordered crystal, which stands for the alloy with equal parts"], "caution": "Some of these results are doubtful; see the notes after them.", "electron_barrier_eV": -0.26, "hole_barrier_eV": 0.78, "hse06_band_gap_eV": 0.52, "interface_energy_J_per_m2": -0.39, "interface_energy_with_no_reservoir_J_per_m2": -0.03, "values_are": "means over the cells", "cells_without_a_result": 0, "barrier_standard_error_eV": 0.14, "barrier_standard_error_is": "from the 0.14 eV by which such a contact's cells usually scatter", "chemical_potentials_against_the_elements_eV": {"In": -0.36, "Ga": -0.49, "As": -0.36, "Zr": -0.44, "Rh": -0.89}, "cells": [{"contact_face": "(100)", "contact_strains_percent": [4.6, -4.0], "area_angstrom2": 73.8, "formula": "As39Ga17In19Rh16Zr37", "electron_barrier_eV": -0.26, "hole_barrier_eV": 0.78, "interface_energy_J_per_m2": -0.39, "rough_electron_barriers_at_the_semiconductors_upper_and_lower_faces_from_the_field_in_its_middle_eV": [-0.38, -0.14], "depth_of_the_deepest_atom_whose_bonding_differs_from_the_bulks_angstrom": 3.9, "k_mesh": [4, 2, 1], "largest_force_eV_per_angstrom": 0.027, "relaxation_settled": true, "thickest_mixed_layer_angstrom": 3.0, "contact_atoms": 53, "contact_atoms_over_3.6_angstrom_from_the_semiconductors": 26, "structure_from_the_learned_potential": {"lattice_angstrom": [[0.0, 5.92, 0.0], [-12.462, 0.0, 0.0], [-0.118, 2.662, 39.513]], "species": ["Zr", "Zr", "Zr", "Zr", "Rh", "Rh", "Rh", "Rh", "Zr", "Zr", "Zr", "Zr", "As", "Zr", "Zr", "Zr", "As", "Ga", "Ga", "As", "Zr", "As", "Zr", "In", "As", "In", "As", "In", "As", "Ga", "Ga", "Ga", "As", "As", "As", "In", "As", "In", "As", "In", "Ga", "As", "Ga", "As", "Ga", "As", "As", "In", "As", "In", "As", "In", "Ga", "As", "Ga", "As", "Ga", "As", "As", "In", "As", "In", "As", "In", "Ga", "As", "Ga", "As", "Ga", "As", "As", "As", "As", "In", "In", "In", "Ga", "Ga", "Ga", "As", "As", "As", "As", "As", "As", "Zr", "Zr", "Zr", "In", "In", "In", "As", "Zr", "In", "As", "As", "Rh", "Rh", "Rh", "Rh", "Zr", "Zr", "Zr", "Zr", "Zr", "Zr", "Zr", "Zr", "Rh", "Rh", "Rh", "Rh", "Zr", "Zr", "Zr", "Zr", "Zr", "Zr", "Zr", "Zr", "Rh", "Rh", "Rh", "Rh", "Zr", "Zr", "Zr", "Zr"], "cartesian_positions_angstrom": [[-0.448, 0.567, -15.916], [-8.752, 3.366, -15.968], [-6.62, 0.419, -15.841], [-2.501, 3.562, -15.735], [-10.78, 1.887, -15.038], [-10.841, 4.8, -14.93], [-4.642, 4.969, -14.653], [-4.657, 2.008, -14.655], [-8.869, 5.991, -13.799], [-2.474, 0.628, -13.686], [-0.453, 3.75, -13.546], [-6.752, 3.341, -13.564], [-12.203, 1.0, -13.006], [-3.428, 3.532, -12.464], [-10.048, 2.95, -12.676], [-5.587, 0.442, -12.421], [-8.008, 1.521, -11.593], [-8.086, 4.78, -11.477], [-1.375, 5.172, -11.285], [-3.324, 0.944, -11.052], [-10.922, 5.431, -11.059], [-5.623, 3.982, -11.031], [-1.054, 2.345, -10.617], [-10.596, 2.496, -9.66], [-8.871, 4.573, -9.151], [-3.353, 4.15, -9.303], [-0.154, 4.556, -9.159], [-7.005, 2.594, -9.269], [-2.058, 1.612, -7.563], [-3.914, 5.853, -7.307], [-8.361, 5.955, -7.152], [-0.124, 6.041, -7.131], [-6.168, 1.214, -7.261], [-10.435, 1.383, -7.272], [-8.308, 4.557, -5.193], [-10.385, 2.96, -5.193], [-4.154, 4.557, -5.193], [-6.231, 2.96, -5.193], [-12.462, 4.557, -5.193], [-2.077, 2.96, -5.193], [-8.308, 0.0, -3.116], [-10.385, 1.363, -3.116], [-4.154, 0.0, -3.116], [-6.231, 1.363, -3.116], [-12.462, 0.0, -3.116], [-2.077, 1.363, -3.116], [-8.308, 4.557, -1.038], [-10.385, 2.96, -1.038], [-4.154, 4.557, -1.038], [-6.231, 2.96, -1.038], [-12.462, 4.557, -1.038], [-2.077, 2.96, -1.038], [-8.308, 0.0, 1.038], [-10.385, 1.363, 1.038], [-4.154, 0.0, 1.038], [-6.231, 1.363, 1.038], [-12.462, 0.0, 1.038], [-2.077, 1.363, 1.038], [-8.308, 4.557, 3.116], [-10.385, 2.96, 3.116], [-4.154, 4.557, 3.116], [-6.231, 2.96, 3.116], [-12.462, 4.557, 3.116], [-2.077, 2.96, 3.116], [-8.308, 0.0, 5.193], [-10.385, 1.363, 5.193], [-4.154, 0.0, 5.193], [-6.231, 1.363, 5.193], [-12.462, 0.0, 5.193], [-2.077, 1.363, 5.193], [-8.286, 4.535, 7.209], [-12.464, 4.527, 7.211], [-4.173, 4.527, 7.246], [-10.37, 2.959, 7.284], [-2.091, 2.946, 7.294], [-6.229, 2.89, 7.356], [-8.334, 6.06, 9.109], [-12.382, 5.96, 9.193], [-4.224, 5.947, 9.23], [-2.084, 1.422, 9.553], [-10.384, 1.525, 9.564], [-6.237, 1.442, 9.598], [-12.264, 4.028, 10.807], [-8.354, 4.419, 10.987], [-4.404, 4.505, 11.304], [-1.929, 5.572, 11.523], [-10.525, 5.885, 11.79], [-6.438, 2.918, 11.966], [-2.635, 2.7, 12.336], [-6.746, 5.95, 12.634], [-9.473, 2.803, 12.87], [-0.207, 0.641, 13.238], [-12.28, 3.554, 13.556], [-3.853, 0.406, 13.819], [-9.678, 5.743, 14.427], [-5.718, 2.966, 14.521], [-7.808, 1.586, 14.707], [-1.754, 4.849, 14.767], [-7.635, 4.479, 14.823], [-1.641, 1.876, 14.872], [-11.947, 6.127, 15.87], [-9.858, 3.19, 15.956], [-5.824, 6.092, 16.008], [-3.595, 3.286, 16.049], [-0.515, 3.216, 16.907], [-2.587, 6.245, 17.036], [-8.852, 6.128, 17.056], [-6.797, 3.084, 17.101], [-10.988, 4.649, 18.128], [-4.654, 4.69, 18.126], [-10.987, 1.688, 18.044], [-4.633, 1.715, 18.167], [-6.739, 6.116, 19.258], [-0.515, 6.159, 19.281], [-8.89, 3.126, 19.24], [-2.598, 3.232, 19.305], [-11.985, 3.189, 20.299], [-5.715, 3.163, 20.344], [-9.842, 6.097, 20.272], [-3.643, 6.186, 20.375], [-1.627, 1.754, 21.448], [-7.72, 1.618, 21.423], [-1.621, 4.711, 21.458], [-7.747, 4.588, 21.436], [-9.82, 3.057, 22.435], [-3.656, 3.235, 22.647], [-11.994, 6.182, 22.494], [-5.721, 6.065, 22.65]]}, "structure_relaxed_in_r2scan": {"lattice_angstrom": [[0.0, 5.92, 0.0], [-12.462, 0.0, 0.0], [-0.148, 2.759, 39.547]], "species": ["Zr", "Zr", "Zr", "Zr", "Rh", "Rh", "Rh", "Rh", "Zr", "Zr", "Zr", "Zr", "As", "Zr", "Zr", "Zr", "As", "Ga", "Ga", "As", "Zr", "As", "Zr", "In", "As", "In", "As", "In", "As", "Ga", "Ga", "Ga", "As", "As", "As", "In", "As", "In", "As", "In", "Ga", "As", "Ga", "As", "Ga", "As", "As", "In", "As", "In", "As", "In", "Ga", "As", "Ga", "As", "Ga", "As", "As", "In", "As", "In", "As", "In", "Ga", "As", "Ga", "As", "Ga", "As", "As", "As", "As", "In", "In", "In", "Ga", "Ga", "Ga", "As", "As", "As", "As", "As", "As", "Zr", "Zr", "Zr", "In", "In", "In", "As", "Zr", "In", "As", "As", "Rh", "Rh", "Rh", "Rh", "Zr", "Zr", "Zr", "Zr", "Zr", "Zr", "Zr", "Zr", "Rh", "Rh", "Rh", "Rh", "Zr", "Zr", "Zr", "Zr", "Zr", "Zr", "Zr", "Zr", "Rh", "Rh", "Rh", "Rh", "Zr", "Zr", "Zr", "Zr"], "cartesian_positions_angstrom": [[-0.45, 0.463, -15.945], [-8.739, 3.309, -15.933], [-6.609, 0.359, -15.871], [-2.476, 3.421, -15.798], [-10.798, 1.839, -15.001], [-10.819, 4.766, -14.876], [-4.608, 4.902, -14.666], [-4.653, 1.929, -14.63], [-8.855, 6.038, -13.801], [-2.461, 0.572, -13.704], [-0.453, 3.615, -13.611], [-6.716, 3.322, -13.603], [-12.184, 0.941, -13.003], [-3.418, 3.447, -12.523], [-10.046, 2.911, -12.65], [-5.52, 0.433, -12.47], [-7.943, 1.523, -11.599], [-8.04, 4.786, -11.501], [-1.401, 5.076, -11.387], [-3.27, 0.921, -11.023], [-10.894, 5.366, -11.094], [-5.553, 3.995, -11.029], [-0.931, 2.273, -10.7], [-10.541, 2.442, -9.632], [-8.855, 4.569, -9.153], [-3.25, 4.049, -9.301], [-0.174, 4.569, -9.215], [-6.965, 2.634, -9.271], [-2.069, 1.612, -7.533], [-3.911, 5.814, -7.357], [-8.352, 5.952, -7.174], [-0.13, 6.03, -7.165], [-6.16, 1.218, -7.256], [-10.438, 1.362, -7.236], [-8.308, 4.557, -5.193], [-10.385, 2.96, -5.193], [-4.154, 4.557, -5.193], [-6.231, 2.96, -5.193], [-12.462, 4.557, -5.193], [-2.077, 2.96, -5.193], [-8.308, 0.0, -3.116], [-10.385, 1.363, -3.116], [-4.154, 0.0, -3.116], [-6.231, 1.363, -3.116], [-12.462, 0.0, -3.116], [-2.077, 1.363, -3.116], [-8.308, 4.557, -1.038], [-10.385, 2.96, -1.038], [-4.154, 4.557, -1.038], [-6.231, 2.96, -1.038], [-12.462, 4.557, -1.038], [-2.077, 2.96, -1.038], [-8.308, 0.0, 1.038], [-10.385, 1.363, 1.038], [-4.154, 0.0, 1.038], [-6.231, 1.363, 1.038], [-12.462, 0.0, 1.038], [-2.077, 1.363, 1.038], [-8.308, 4.557, 3.116], [-10.385, 2.96, 3.116], [-4.154, 4.557, 3.116], [-6.231, 2.96, 3.116], [-12.462, 4.557, 3.116], [-2.077, 2.96, 3.116], [-8.308, 0.0, 5.193], [-10.385, 1.363, 5.193], [-4.154, 0.0, 5.193], [-6.231, 1.363, 5.193], [-12.462, 0.0, 5.193], [-2.077, 1.363, 5.193], [-8.288, 4.532, 7.196], [-12.468, 4.522, 7.199], [-4.165, 4.537, 7.242], [-10.377, 2.954, 7.296], [-2.091, 2.936, 7.318], [-6.224, 2.903, 7.356], [-8.292, 6.04, 9.122], [-12.376, 5.913, 9.198], [-4.187, 5.943, 9.251], [-2.059, 1.423, 9.552], [-10.352, 1.504, 9.537], [-6.212, 1.441, 9.57], [-12.381, 4.018, 10.839], [-8.352, 4.42, 10.98], [-4.328, 4.471, 11.279], [-1.931, 5.683, 11.598], [-10.548, 5.818, 11.694], [-6.39, 2.922, 11.937], [-2.639, 2.826, 12.55], [-6.794, 5.963, 12.735], [-9.436, 2.783, 12.892], [-0.074, 0.79, 13.232], [-12.23, 3.684, 13.637], [-3.876, 0.383, 13.887], [-9.717, 5.55, 14.35], [-5.833, 2.778, 14.55], [-7.966, 1.535, 14.836], [-1.796, 4.797, 14.764], [-7.575, 4.464, 14.896], [-1.587, 1.823, 14.878], [-11.927, 6.152, 15.945], [-9.903, 3.222, 15.993], [-5.839, 6.135, 16.109], [-3.655, 3.245, 16.022], [-0.526, 3.218, 16.923], [-2.574, 6.208, 17.01], [-8.863, 6.16, 17.083], [-6.825, 3.16, 17.21], [-10.954, 4.648, 18.148], [-4.601, 4.672, 18.14], [-10.976, 1.695, 18.083], [-4.638, 1.693, 18.187], [-6.741, 6.117, 19.323], [-0.494, 6.14, 19.311], [-8.938, 3.154, 19.338], [-2.627, 3.184, 19.323], [-12.017, 3.177, 20.316], [-5.768, 3.162, 20.351], [-9.85, 6.124, 20.309], [-3.63, 6.145, 20.345], [-1.638, 1.734, 21.479], [-7.77, 1.648, 21.498], [-1.62, 4.686, 21.474], [-7.767, 4.619, 21.517], [-9.854, 3.098, 22.521], [-3.667, 3.215, 22.674], [-12.02, 6.182, 22.58], [-5.734, 6.103, 22.686]]}}], "notes_on_the_results": {"notes": ["in cell 1 the two interfaces together are rich in the semiconductor's anions, as the search could choose among a face's endings and add atoms; a real contact with fewer to draw on could have another barrier", "at electron barriers under 0.17 eV the Fermi level is inside r²SCAN's own conduction band, whose electrons may hold the barrier up", "in its cell the two crystals have mixed, so the interface isn't abrupt: the barrier there is that of the mixed layer found, and not of the contact's own crystal and face, and the interface energy includes the heat of that reaction, as far as this thin cell and short search let it go", "the search could add or remove atoms at the chemical potentials given, as if from a reservoir, and the interface energy includes what that gained; had the two crystals been their only source, with pure elements left over or the alloy's proportions shifted, the same cells would give −0.03 J/m², or less if those elements reacted in turn", "the calculated gap is 0.2 to 0.4 eV narrower than the measured one"]}, "run_times": ["structure search with the learned potential PET-MAD (128 atoms): 641 s on 16 vCPUs (AMD EPYC).", "r²SCAN relaxation in our DFT code (128 atoms): 585 s on 16 vCPUs (Intel Xeon).", "r²SCAN single point in our DFT code (128 atoms): 476 s on 16 vCPUs (AMD EPYC)."]}